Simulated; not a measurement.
{"formula": "YGaO3", "space_group": "P6_3/mmc", "property": "phonon spectrum", "method": {"name": "harmonic phonons by finite displacements in r²SCAN", "program": "Our DFT code for the forces and phonopy 4.13 for the interpolation, with our own scripts for the force constants and sums", "known_error": "In our tests of r²SCAN, 11 of 136 crystals with a measured structure had an imaginary mode, and in 7 crystals whose lowest mode was at 20i to 73i cm⁻¹, VASP's lay within 9 cm⁻¹ of it."}, "notes": ["The force constants are from frozen waves at 8 distinct wavevectors, on a superlattice that is at least 14 Å across.", "The LO–TO splitting is from Born charges and ε∞ found by perturbation theory in our DFT code with r²SCAN.", "The zone's boundary is listed only where a wave doubles the cell.", "The dispersion's lines are in the reciprocal axes of the conventional cell, and run from Γ up to the wave that doubles the primitive cell. A point with * is interpolated, which is least sure for the lowest branches, and can make a real mode imaginary. At ζ = 0 the longitudinal modes have their shift for that direction. A mode with * that lies below the lowest calculated one may be the interpolation's own error.", "A negative frequency is an imaginary one.", "Wavevectors q are in the reciprocal axes of the conventional cell.", "The remaining notes are on the crystal's structure and ground state.", "Another structure of this formula, one from the Materials Project in space group P6_3cm, lies 18 meV per atom below the crystal.", "The gap in r²SCAN is typically 20 to 30% too narrow, by our tests."], "caution": "Some of these results are doubtful; see the notes after them.", "structure": {"cell": {"a": 3.52, "c": 11.52}, "sites": [["Y", "2a", 0, 0, 0], ["Ga", "2c", "1/3", "2/3", 0.25], ["O", "2b", 0, 0, 0.25], ["O", "4f", "1/3", "2/3", 0.0871]], "relaxed_in": "r²SCAN", "starting_structure": "a calculated one from the Alexandria database"}, "values": {"has_imaginary_modes": true, "most_imaginary_frequency_cm-1": -119, "most_imaginary_at": "q = (1/4, 1/4, 0)", "highest_frequency_cm-1": 733, "optical_frequencies_at_gamma_cm-1": [105, 105, 114, 114, 121, 143, 143, 180, 180, 337, 337, 363, 363, 372, 372, 390, 424, 430, 430, 434, 434, 462, 462, 584, 674, 675, 733], "frequencies_at_zone_boundary_cm-1": {"M": [-110, 68, 128, 144, 166, 167, 192, 201, 236, 246, 248, 284, 287, 308, 316, 322, 352, 390, 405, 411, 431, 469, 475, 486, 525, 532, 613, 623, 627, 634], "L": [-68, -68, 135, 135, 167, 167, 196, 196, 247, 247, 253, 253, 312, 312, 318, 318, 360, 360, 408, 408, 465, 465, 472, 472, 529, 529, 616, 616, 632, 632], "A": [62, 62, 62, 62, 97, 97, 136, 136, 136, 136, 235, 235, 344, 344, 344, 344, 401, 401, 401, 401, 427, 427, 455, 455, 455, 455, 674, 674, 731, 731]}, "dispersion_cm-1": {"(ζ, 0, 0)": {"ζ = 0": [0, 0, 0, 105, 105, 114, 114, 121, 143, 144, 180, 180, 337, 363, 363, 372, 372, 390, 424, 430, 430, 434, 434, 462, 462, 584, 614, 674, 675, 733], "ζ = 1/4": [-34, 89, 104, 117, 128, 140, 154, 160, 168, 208, 233, 236, 314, 320, 320, 341, 351, 385, 412, 426, 426, 451, 458, 470, 508, 585, 595, 648, 655, 680], "ζ = 1/2": [-110, 68, 128, 144, 166, 167, 192, 201, 236, 246, 248, 284, 287, 308, 316, 322, 352, 390, 405, 411, 431, 469, 475, 486, 525, 532, 613, 623, 627, 634]}, "(ζ, ζ, 0)": {"ζ = 0": [0, 0, 0, 105, 105, 114, 114, 121, 143, 144, 180, 180, 337, 363, 363, 372, 372, 390, 424, 430, 430, 434, 434, 462, 462, 584, 614, 674, 675, 733], "ζ = 1/3*": [-137, 44, 163, 163, 206, 206, 231, 231, 235, 236, 241, 249, 295, 295, 318, 318, 358, 358, 402, 425, 425, 426, 508, 508, 537, 538, 609, 609, 625, 625], "ζ = 1/2": [-110, 68, 128, 144, 166, 167, 192, 201, 236, 246, 248, 284, 287, 308, 316, 322, 352, 390, 405, 411, 431, 469, 475, 486, 525, 532, 613, 623, 627, 634]}, "(0, 0, ζ)": {"ζ = 0": [0, 0, 0, 105, 105, 114, 114, 143, 143, 180, 180, 253, 337, 337, 363, 363, 372, 372, 424, 429, 430, 430, 434, 434, 462, 462, 674, 675, 729, 733], "ζ = 1/4*": [32, 32, 49, 88, 88, 126, 126, 141, 141, 141, 211, 248, 338, 338, 354, 354, 384, 384, 417, 417, 425, 428, 445, 445, 460, 460, 674, 675, 729, 732], "ζ = 1/2": [62, 62, 62, 62, 97, 97, 136, 136, 136, 136, 235, 235, 344, 344, 344, 344, 401, 401, 401, 401, 427, 427, 455, 455, 455, 455, 674, 674, 731, 731]}}, "density_of_states": {"bin_width_cm-1": 40, "percent_of_modes": [1, 2, 3, 10, 8, 7, 6, 6, 10, 4, 9, 7, 4, 5, 1, 8, 4, 1, 0], "percent_imaginary": 3.1}, "mean_frequency_cm-1": null, "zero_point_energy_meV_per_atom": null, "vibrational_entropy_J_per_K_mol_atoms": null, "isochoric_heat_capacity_J_per_K_mol_atoms": null}, "ground_state": {"method": "r²SCAN", "program": "our DFT code", "energy_above_hull_meV_per_atom": 56, "magnetic_order": "none"}, "notes_on_the_results": {"notes": ["There are imaginary modes at 5 of the 8 wavevectors that were calculated. The lowest calculated mode is 119i cm⁻¹ at q = (1/4, 1/4, 0). It has 67% of its kinetic energy on Y and 33% on O, and moves the atoms mostly along c. O moves furthest. So the crystal would distort at 0 K, unless zero-point motion prevents it. Heat can make such a structure stable, which harmonic phonons can't show.", "The optical frequencies at Γ are without the shift of the longitudinal modes, which takes none above the highest.", "The sums over the modes don't count as values, since they need every mode to be real. With every imaginary mode, which is 3.1% of all, taken as a real one of the same size, the sums over the zone give a mean frequency of 342 cm⁻¹, a zero-point energy of 63.6 meV per atom, and at 298 K an entropy of 19.9 and a heat capacity of 19.5 J/(K·mol of atoms).", "The remaining notes are on the crystal's structure and ground state.", "Another structure of this formula, one built by analogy in space group Pnma, lies 25 meV per atom below the crystal."]}, "run_times": {"this_property": ["Our DFT code, r²SCAN single point, 9 runs (10 atoms, 256 k-points): 7 to 26 s each on 4 vCPUs (AMD EPYC), summing to 3.2 min.", "Our DFT code, r²SCAN single point, 33 runs: from 12 s (20 atoms, 128 k-points) to 37 s (40 atoms, 64 k-points) on 16 vCPUs (AMD EPYC), summing to 14 min.", "Our DFT code, r²SCAN DFPT permittivity and Born charges with their ground state (10 atoms, 98 k-points, further k-points of its own for the field's response): 20 s on 4 vCPUs (AMD EPYC).", "phonopy, phonon spectrum and thermal properties from given force constants (10 atoms): 3 s on 4 vCPUs (Intel Xeon).", "phonopy, phonon density of states from given force constants (10 atoms): 2 s on 4 vCPUs (Intel Xeon).", "phonopy, phonon dispersion from given force constants (10 atoms): 2 s on 4 vCPUs (Intel Xeon).", "Together these used 3.9 vCPU-hours."]}}